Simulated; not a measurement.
{"formula": "BiSCl", "space_group": "Pnma", "property": "relaxed structure and ground state", "method": {"name": "SCAN", "program": "VASP 6.6.1", "in_general": "The crystal is relaxed with density functional theory in VASP, a plane-wave PAW code, using SCAN, a meta-GGA functional, with spin. DFT starts from a learned potential's guess (PET-MAD or PET-OMat) where that lies near the starting structure, and from the starting structure too where the guess goes far. A few collinear magnetic orders are tried wherever a moment survives, and the relaxation keeps the starting symmetry unless such an order lowers it. All this is at 0 K, for perfectly ordered crystals, without zero-point energy, spin–orbit coupling, a Hubbard U or long-range dispersion forces. VASP gives the energies, forces and stresses, and our own optimiser moves the atoms and the cell, with the stress corrected for the finite cutoff.", "caveats": ["Spin–orbit coupling, which is left out, may narrow this gap. In our tests on 266 insulators with bismuth, pooled over methods from PBE and r²SCAN to hybrids and G₀W₀, it took 0.45 eV off the gap in the median, and up to 1.7."]}, "structure": {"cell": {"a": 7.843, "b": 3.995, "c": 10.092}, "sites": [["Bi", "4c", 0.135, 0.25, 0.1333], ["S", "4c", 0.3205, 0.25, 0.4541], ["Cl", "4c", 0.022, 0.25, 0.6948]], "relaxed_in": "SCAN", "starting_structure": "a measured one from the Crystallography Open Database", "before_relaxation": {"space_group": "Pnma", "cell": {"a": 7.751, "b": 3.995, "c": 9.992}, "sites": [["Bi", "4c", 0.1397, 0.25, 0.1323], ["S", "4c", 0.3214, 0.25, 0.4514], ["Cl", "4c", 0.0194, 0.25, 0.6927]]}}, "values": {"volume_Å3_per_atom": 26.35, "density_g_per_cm3": 5.81, "formation_energy_eV_per_atom": -0.677, "band_gap_eV": 2.04, "least_direct_gap_eV": 2.12, "magnetic_order": "none"}, "measured": ["Measured at an unlisted temperature: a = 7.751 Å, b = 3.995 Å and c = 9.992 Å (Voutsas and Rentzeperis, Zeitschrift für Kristallographie 152, 109, 1980; COD 8103601). The relaxed volume is 2.2% larger. In the measured cell, the relaxed fractional coordinates put every atom within 0.04 Å of its measured place."], "notes_on_the_results": {"notes": ["Relaxed BiSCl: space group Pnma, 12 atoms in the primitive cell, 26.35 Å³ per atom, 5.81 g/cm³", "Neighbours: Bi has 3 S (1 at 2.62 and 2 at 2.72 Å) and 4 Cl (2 at 2.92 and 2 at 3.41 Å). S has 3 Bi (1 at 2.62 and 2 at 2.72 Å). Cl has 4 Bi (2 at 2.92 and 2 at 3.41 Å, the nearest two 86° apart). The shortest Bi–Bi distance is 3.96 Å.", "The strongest bonds, judged by their lengths, form chains, and the shortest contact between those is S–Cl at 3.37 Å.", "Formation energy: −0.677 eV per atom, from rhombohedral Bi (space group R-3m), orthorhombic S₈ (space group Fddd) and Cl₂ molecules.", "Magnetism: no moments survive from a start with parallel spins.", "Band gap (SCAN): 2.04 eV, indirect, from a point near k = (0, 0.17, 0) to Γ. At their nearest, the two edges' k-points lie 0.26 Å⁻¹ apart. The least direct gap is 2.12 eV, at Γ. Spin–orbit coupling, which is left out, may narrow this gap. In our tests on 266 insulators with bismuth, pooled over methods from PBE and r²SCAN to hybrids and G₀W₀, it took 0.45 eV off the gap in the median, and up to 1.7. Here k is in the reciprocal axes of the conventional cell."]}, "run_times": {"this_calculation": ["VASP, SCAN single point (12 atoms, 16 k-points, spin-polarised, light settings): 3.5 min on 4 vCPUs (AMD EPYC).", "The learned potential PET-OMat, finite-difference Hessian to precondition DFT's relaxation, 2 runs (12 atoms): 10 to 12 s each on 4 vCPUs (AMD EPYC).", "VASP, SCAN relaxation (12 atoms, 16 k-points, 7 steps): 15 min on 4 vCPUs (AMD EPYC).", "VASP, SCAN relaxation (12 atoms, 72 k-points, 3 steps): 3.1 min on 16 vCPUs (AMD EPYC).", "VASP, SCAN single point with band energies (12 atoms, 36 k-points, bands at 94 k-points): 5.6 min on 16 vCPUs (AMD EPYC).", "Together these used 3.6 vCPU-hours."]}}